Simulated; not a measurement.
{"formula": "MgSiO3", "space_group": "R-3", "property": "point defect", "of": {"defect": "interstitial Mg"}, "method": {"name": "HSE06 supercell at one k-point, with the atoms held where r²SCAN left them after a search in PBEsol, and corrected for its size", "program": "VASP 6.6.1, with our DFT code for the band gap and the permittivities, and pydefect 0.10.1 for the correction"}, "notes": ["Charges from +2 to 0 were calculated, in a supercell of 80 atoms whose images lie 9.5 Å apart. There, at one mean-value k-point, away from Γ, VASP relaxed six defect structures with PBEsol, and then, with r²SCAN, the best at each charge that the defect held. A relaxation stops, often at its first step in the second functional, once it is predicted to gain under 4 meV more in the first or 8 meV in the second, and that gain is counted. One that runs out of steps may have up to 50 meV left. The size correction (after Kumagai and Oba) uses a static permittivity of 9.2 to 9.3 by axis.", "Only its likeliest places were calculated, so a lower one may have been missed. Only the nearest neighbours are listed, so longer bonds may be left out.", "The remaining notes are on the crystal's structure and ground state.", "The gap in r²SCAN is typically 20 to 30% too narrow, by our tests."], "caution": "Some of these results are doubtful; see the notes after them.", "structure": {"cell": {"a": 4.731, "c": 13.562}, "sites": [["Mg", "6c", 0, 0, 0.1404], ["Si", "6c", 0, 0, 0.3422], ["O", "18f", 0.0113, 0.3807, 0.9264]], "relaxed_in": "r²SCAN", "starting_structure": "a calculated one from the Materials Project"}, "values": {"host_band_gap_eV": 8.13, "stable_charges": [2, 1, 0], "further_charges_may_be_stable": true, "transition_levels": [{"charges": "+2/+1", "above_valence_band_eV": 6.96, "below_conduction_band_eV": 1.17}, {"charges": "+1/0", "above_valence_band_eV": null, "below_conduction_band_eV": null}]}, "ground_state": {"method": "r²SCAN", "program": "our DFT code", "energy_above_hull_meV_per_atom": 109, "magnetic_order": "none"}, "notes_on_the_results": {"notes": ["VASP then ran HSE06 on two of the defect's structures and on the perfect cell, with the atoms held. Those are the states that were stable in r²SCAN or might become so, and the hybrid hasn't tested any other charge. The valence-band top is the perfect cell's highest level, moved by r²SCAN's step from its k-point to the true top, and the gap of 8.1 eV is HSE06's by our DFT code.", "As the Fermi level rises through the gap, the defect's charge goes from +2 to +1, then 0. (+2/+1) lies 6.96 eV above the valence-band top and 1.17 eV below the conduction-band bottom. (+1/0) isn't settled: at a charge of 0, a further electron may well be held like the one before it, but this method can't show by how much. It isn't known whether the defect can turn negative.", "Counting from the valence-band top, the study from r²SCAN's energies, in the same gap, has (+2/+1) at 5.93 eV; (+1/0) not settled. That study's energy at a charge of +1 isn't plain r²SCAN's, whose self-interaction tends to spread a carrier. The trapped electron's energy is taken from its orbital, as calculated in the same structure without that carrier. Not all of that study's levels are settled.", "At a charge of +2, it has 6 O at 1.97 Å and 2 Si at 2.38 Å. At a charge of +1, with one unpaired electron and 48% of the atoms' spin on one Si, it has 6 O at 2.01 to 2.07 Å and 1 Si at 2.33 Å.", "With self-interaction taken out, the study in r²SCAN traps an electron 2.21 eV from the conduction-band bottom, at a charge of +1. Methods can differ by half an eV or more on such a carrier, even on one structure.", "HSE06 often makes so wide a gap too narrow, by a few tenths of an eV or, in the widest, by over 2 eV, so levels may lie further from one edge or both than is given, and one just inside the true gap may be missed.", "The remaining notes are on the crystal's structure and ground state.", "The crystal lies 109 meV per atom above another structure of this formula, a measured one (COD 1548551) in space group P2_1/c."], "on_the_method": {"known_error": "This sort of defect wasn't checked systematically, but donors' levels deeper than 0.1 eV were 0.3 eV from measured ones on average, and anion vacancies' 0.5 eV."}}, "run_times": {"this_property": ["Our DFT code, r²SCAN single point (10 atoms, 100 k-points): 5 s on 4 vCPUs (AMD EPYC).", "Our DFT code, HSE06 single point with band energies (10 atoms, 4×4×4 k-mesh, bands at 1 k-point): 11 s on 16 vCPUs (AMD EPYC).", "Our DFT code, r²SCAN single point with band energies (10 atoms, 6×6×6 k-mesh, bands at 4 k-points): 7 s on 4 vCPUs (AMD EPYC).", "Our DFT code, r²SCAN DFPT Γ-point phonons, permittivity and Born charges with their ground state (10 atoms, 100 k-points, further k-points of its own for the field's response): 11 s on 16 vCPUs (AMD EPYC).", "pydefect, finite-size charge corrections, 13 runs: 2 to 4 s each on 4 vCPUs (AMD EPYC), summing to 29 s.", "Its runs, timed or not, include those on the perfect crystal, and the semilocal search for the defect's structures."]}}